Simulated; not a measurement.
{"material": "amorphous Hf₇₆Ti₁₄Zr₁₀ oxide", "family": "amorphous high-κ oxides", "design": {"base": "Hf", "second": "Ti", "second_percent": 14, "third": "Zr", "third_percent": 10, "fourth": null, "fourth_percent": 0, "nitrogen": 0}, "nominal_atomic_percent": {"Hf": 25.33, "O": 66.67, "Ti": 4.67, "Zr": 3.33}, "method": "One cell of this glass, which learned potentials quenched from the melt and DFT then relaxed. One cell's values scatter about the glass's. Springs kept the hot anions from pairing. So fast a quench leaves more disorder than a real glass has, and the composition may really crystallise or unmix. VASP then calculated the cells in r²SCAN+rVV10 at one k-point, without spin. A cell counts as relaxed if no force is over 0.15 eV/Å. A learned potential proposes how the ions follow a strain or a field, and directions in which it slides are pinned. That can leave one cell's modulus a fifth too high. The moduli are Voigt's averages, an upper bound. Neighbours are counted within 1.32 times the cation's usual distance to its three nearest anions, and their means are over the cations. The mean bond length averages each kind of bond's median. The formation energy is from the elements' crystals and molecules, whose runs had their own cutoff and k-meshes, with no correction. The electrons' responses are plain r²SCAN's. The spectrum is of independent electrons on a finer mesh, with the empty bands raised by HSE06's shift. Tauc's line is fitted where α is 30,000 to 200,000 per cm, and no gap is given where it ends well below the cells' lowest transitions. The index is at 633 nm, from ε∞ in a finite field, with that spectrum's dispersion.", "check_against_measurements": {"summary": "Against measurements on dense films and bulk glasses of oxides and oxynitrides, this method's mean error, and its root-mean-square error in a change, were: density 1% low and 5% (45 cases); Young's modulus 18% low and 21% (29 cases); index 1% high and 3% (34 cases); dielectric constant κ 3% low and 37% (76 cases); Tauc gap 13% low and 23% (31 cases, and 1 with no value). Over amorphous materials of all sorts, they were 1% high and 2% for 50 bond lengths, and 1% high and 13% for 53 coordination numbers. No formation energy or thermal conductivity was compared.", "properties": {"density": {"bar": "met", "least_change_taken_as_resolved": "12%"}, "Young's modulus": {"bar": "missed, with an error in a change of 21% (23% among films), against a bar of 11% and 64% for predicting no change", "least_change_taken_as_resolved": "26%"}, "refractive index": {"bar": "missed, with an error in a change of 4.1% among films, against a bar of 3.5% and 19% for predicting no change", "least_change_taken_as_resolved": "7%"}, "dielectric constant κ": {"bar": "missed, with an error in a change of 37% (45% among films), against a bar of 15% and 90% for predicting no change", "least_change_taken_as_resolved": "57%"}, "Tauc gap": {"bar": "missed, with an error in a change of 23%, against a bar of 9% and 39% for predicting no change", "least_change_taken_as_resolved": "26%"}, "mean bond length": {"bar": "missed, with an error in a change of 2.7% among films, against a bar of 2% and 22% for predicting no change", "least_change_taken_as_resolved": "4%"}, "mean coordination number": {"bar": "missed, with an error in a change of 13% (15% among films), against a bar of 10% and 69% for predicting no change", "least_change_taken_as_resolved": "17%"}}}, "atoms_in_the_cell": {"Hf": 25, "O": 66, "Ti": 5, "Zr": 3}, "density_g_per_cm3": 8.365, "youngs_modulus_gpa": 163.225, "mean_coordination": 6.576, "mean_bond_length_angstrom": 2.096, "formation_energy_ev_per_atom": -3.668, "bulk_modulus_gpa": 161.563, "shear_modulus_gpa": 61.288, "failures": [], "structure_from_the_learned_potential": {"cubic_cell_side_angstrom": 10.638, "positions_angstrom": {"Hf": [[0.439, 6.761, 1.753], [1.589, 10.081, 2.793], [8.857, 9.347, 2.155], [6.99, 1.551, 2.915], [3.19, 5.633, 6.851], [8.091, 8.451, 7.833], [8.326, 5.996, 4.472], [5.398, 4.35, 0.926], [10.324, 9.394, 10.062], [9.955, 1.5, 4.415], [8.972, 4.183, 1.696], [6.424, 7.107, 2.053], [0.332, 1.867, 1.061], [7.509, 1.98, 10.286], [9.98, 5.868, 9.228], [2.294, 4.397, 10.365], [3.45, 7.296, 2.892], [0.022, 4.936, 6.273], [10.473, 2.057, 8.413], [2.377, 0.587, 9.477], [7.211, 9.234, 4.899], [7.77, 2.554, 6.614], [5.312, 10.441, 7.926], [4.79, 7.226, 9.649], [4.853, 3.108, 8.044]], "O": [[5.793, 3.196, 9.895], [7.512, 5.406, 2.646], [7.354, 7.32, 5.965], [3.826, 6.275, 4.925], [10.232, 7.841, 8.621], [10.549, 8.329, 3.244], [8.384, 1.961, 8.496], [9.997, 5.44, 3.073], [5.247, 6.033, 7.837], [1.081, 6.066, 10.437], [8.63, 4.606, 6.039], [0.48, 10.416, 4.525], [8.668, 9.777, 9.155], [1.367, 1.003, 7.816], [9.153, 9.122, 6.004], [6.754, 3.967, 7.65], [6.492, 5.165, 5.112], [0.72, 3.906, 1.455], [3.553, 3.304, 1.014], [5.969, 0.131, 4.191], [7.811, 2.224, 4.639], [5.359, 8.336, 3.724], [5.41, 2.96, 2.975], [6.3, 6.11, 0.265], [1.587, 9.292, 9.351], [4.169, 9.714, 9.65], [4.235, 9.871, 6.267], [10.589, 3.407, 4.83], [3.285, 0.508, 3.546], [1.152, 6.097, 7.625], [9.252, 5.596, 0.36], [10.106, 6.692, 5.413], [10.489, 10.44, 1.582], [9.684, 1.719, 6.456], [7.965, 7.856, 3.433], [7.707, 0.519, 1.22], [10.339, 4.132, 8.199], [5.965, 1.648, 7.031], [3.958, 1.372, 8.528], [1.83, 4.842, 5.474], [7.189, 8.728, 1.131], [0.044, 0.706, 9.961], [3.94, 5.547, 10.532], [1.948, 8.24, 1.705], [6.36, 0.468, 9.592], [3.16, 3.255, 3.665], [2.029, 5.869, 2.742], [6.927, 9.829, 6.79], [9.399, 2.819, 0.04], [6.228, 8.438, 8.84], [2.749, 8.794, 4.032], [8.459, 10.515, 3.773], [7.17, 3.203, 1.315], [9.249, 2.292, 2.584], [5.161, 0.854, 1.67], [4.863, 5.721, 2.545], [1.379, 8.57, 6.394], [3.246, 7.335, 8.244], [1.017, 1.805, 3.059], [9.779, 8.059, 0.797], [8.176, 6.362, 8.261], [1.492, 2.568, 9.941], [3.071, 4.22, 8.456], [2.313, 0.746, 1.074], [4.695, 8.04, 1.099], [4.316, 3.977, 6.254]], "Ti": [[4.283, 9.859, 4.51], [3.724, 1.939, 2.36], [1.511, 7.947, 8.024], [0.012, 8.62, 5.164], [6.836, 5.683, 7.034]], "Zr": [[5.687, 9.985, 0.461], [4.751, 4.531, 4.353], [1.323, 3.983, 3.496]]}}, "structure_relaxed_by_dft": {"cubic_cell_side_angstrom": 10.619, "positions_angstrom": {"Hf": [[0.427, 6.743, 1.754], [1.58, 10.061, 2.786], [8.827, 9.339, 2.155], [6.982, 1.558, 2.909], [3.177, 5.631, 6.829], [8.102, 8.446, 7.832], [8.306, 5.991, 4.463], [5.389, 4.335, 0.927], [10.318, 9.375, 10.068], [9.929, 1.492, 4.417], [8.957, 4.166, 1.697], [6.418, 7.084, 2.046], [0.33, 1.863, 1.054], [7.485, 1.965, 10.265], [9.959, 5.855, 9.2], [2.287, 4.401, 10.347], [3.44, 7.284, 2.87], [0.016, 4.923, 6.252], [10.454, 2.053, 8.4], [2.375, 0.591, 9.454], [7.188, 9.223, 4.907], [7.755, 2.555, 6.608], [5.313, 10.423, 7.908], [4.777, 7.223, 9.631], [4.835, 3.109, 8.025]], "O": [[5.783, 3.189, 9.868], [7.49, 5.386, 2.641], [7.339, 7.324, 5.968], [3.82, 6.273, 4.917], [10.212, 7.833, 8.62], [10.536, 8.309, 3.24], [8.362, 1.963, 8.481], [9.973, 5.427, 3.079], [5.225, 6.017, 7.834], [1.078, 6.071, 10.405], [8.613, 4.597, 6.026], [0.471, 10.395, 4.509], [8.666, 9.781, 9.158], [1.384, 1.016, 7.787], [9.149, 9.103, 6.003], [6.725, 3.969, 7.62], [6.475, 5.178, 5.103], [0.703, 3.903, 1.453], [3.541, 3.299, 1.0], [5.95, 0.126, 4.167], [7.793, 2.223, 4.632], [5.339, 8.319, 3.714], [5.403, 2.973, 2.954], [6.294, 6.093, 0.261], [1.589, 9.278, 9.33], [4.168, 9.664, 9.631], [4.243, 9.817, 6.263], [10.558, 3.401, 4.816], [3.275, 0.499, 3.53], [1.134, 6.086, 7.607], [9.257, 5.57, 0.363], [10.081, 6.68, 5.405], [10.469, 10.409, 1.563], [9.666, 1.715, 6.449], [7.944, 7.842, 3.434], [7.695, 0.504, 1.233], [10.319, 4.123, 8.181], [5.949, 1.646, 7.015], [3.965, 1.364, 8.525], [1.832, 4.823, 5.456], [7.17, 8.705, 1.126], [0.082, 0.7, 9.938], [3.93, 5.548, 10.519], [1.937, 8.23, 1.685], [6.344, 0.456, 9.579], [3.157, 3.235, 3.654], [2.029, 5.847, 2.715], [6.949, 9.843, 6.79], [9.38, 2.79, 0.035], [6.233, 8.425, 8.818], [2.731, 8.775, 4.018], [8.444, 10.499, 3.784], [7.16, 3.189, 1.309], [9.229, 2.275, 2.577], [5.153, 0.872, 1.651], [4.849, 5.707, 2.533], [1.39, 8.541, 6.381], [3.236, 7.315, 8.23], [1.011, 1.792, 3.05], [9.739, 8.033, 0.813], [8.167, 6.355, 8.246], [1.491, 2.569, 9.919], [3.068, 4.225, 8.443], [2.32, 0.758, 1.081], [4.681, 8.023, 1.104], [4.303, 3.973, 6.236]], "Ti": [[4.266, 9.83, 4.501], [3.7, 1.922, 2.339], [1.51, 7.929, 8.019], [0.02, 8.601, 5.157], [6.814, 5.69, 7.024]], "Zr": [[5.669, 9.956, 0.467], [4.739, 4.516, 4.34], [1.322, 3.965, 3.492]]}}, "run_times": ["melt and quench on the learned potential PET-MAD-S 1.6 (with VASP's single points, to correct its pressure), 6 runs (99 to 102 atoms): 4,741 to 9,711 s each on 4 vCPUs (AMD EPYC, Intel Xeon).", "r²SCAN+rVV10 relaxation in VASP, 6 runs (99 to 102 atoms): 493 to 1,578 s each on 16 vCPUs (AMD EPYC, Intel Xeon).", "r²SCAN response to a field in VASP, 4 runs (99 to 102 atoms): 1,211 to 1,875 s each on 16 vCPUs (AMD EPYC, Intel Xeon).", "r²SCAN+rVV10 force constants in VASP, 4 runs (99 to 102 atoms): 728 to 1,038 s each on 16 vCPUs (AMD EPYC, Intel Xeon).", "r²SCAN+rVV10 elastic constants in VASP, 6 runs (99 to 102 atoms): 1,044 to 2,282 s each on 16 vCPUs (AMD EPYC, Intel Xeon).", "HSE06 levels in VASP, 4 runs (99 to 102 atoms): 288 to 380 s each on 16 vCPUs (AMD EPYC).", "r²SCAN optical spectrum in VASP, 4 runs (99 to 102 atoms): 819 to 1,170 s each on 16 vCPUs (AMD EPYC)."]}